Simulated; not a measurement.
{"formula": "SrCu2Ge2", "space_group": "I4/mmm", "property": "phonon spectrum", "method": {"name": "harmonic phonons by finite displacements in r²SCAN", "program": "The DFT code for the forces and phonopy 4.13 for the interpolation, with our own scripts for the force constants and sums", "known_error": "In our tests on crystals that r²SCAN makes metals without moments, the entropy at 298 K was typically 2% from the measured one and at worst 13% too low (13 crystals), the highest optical frequency at Γ, without any longitudinal shift, typically 4% and at worst 14% (14), and the zone's boundary wasn't tested."}, "notes": ["The force constants are from frozen waves at 10 distinct wavevectors, on a superlattice that is at least 12 Å across.", "The electrons are smeared by 0.15 eV, which weakens any anomaly that comes from the Fermi surface.", "The sums over the modes are given whether or not the crystal survives to each temperature, and leave out anharmonicity, thermal expansion and the electrons' part.", "The k-points can move a metal's low modes far: in our tests a denser mesh raised one by half in one metal, and made a large imaginary one real in another.", "An instability that the Fermi surface causes between the calculated wavevectors could be missed, as could a weak one to a uniform strain.", "The Debye temperature is that of a Debye spectrum with the same mean frequency, and can lie far from the usual one, which rests on the sound waves.", "The dispersion's lines are in the reciprocal axes of the conventional cell, and run from Γ up to the wave that doubles the primitive cell. A point with * is interpolated, which is least sure for the lowest branches, and can make a real mode imaginary.", "Wavevectors q are in the reciprocal axes of the conventional cell."], "values": {"has_imaginary_modes": false, "highest_frequency_cm-1": 210, "optical_frequencies_at_gamma_cm-1": [57, 57, 136, 138, 140, 140, 188, 197, 197, 197, 205, 205], "frequencies_at_zone_boundary_cm-1": {"q = (1/2, 1/2, 0)": [47, 100, 107, 120, 121, 121, 124, 137, 139, 177, 181, 183, 185, 196, 208], "q = (0, 0, 1)": [54, 54, 81, 81, 118, 118, 120, 124, 140, 159, 196, 196, 206, 208, 208], "q = (1/2, 0, 1/2)": [65, 70, 83, 98, 110, 123, 130, 134, 151, 178, 183, 186, 199, 203, 204]}, "dispersion_cm-1": {"(ζ, 0, 0)": {"ζ = 0": [0, 0, 0, 57, 57, 136, 138, 140, 140, 188, 197, 197, 197, 205, 205], "ζ = 1/4*": [45, 53, 59, 89, 89, 123, 127, 137, 139, 185, 186, 196, 201, 201, 204], "ζ = 1/2": [63, 72, 79, 104, 106, 124, 130, 133, 149, 179, 181, 190, 199, 203, 204], "ζ = 3/4*": [59, 79, 79, 88, 101, 123, 127, 140, 145, 164, 189, 198, 199, 205, 206], "ζ = 1": [54, 54, 81, 81, 118, 118, 120, 124, 140, 159, 196, 196, 206, 208, 208]}, "(ζ, ζ, 0)": {"ζ = 0": [0, 0, 0, 57, 57, 136, 138, 140, 140, 188, 197, 197, 197, 205, 205], "ζ = 1/8*": [36, 42, 61, 65, 72, 129, 133, 135, 143, 187, 189, 196, 201, 201, 205], "ζ = 1/4": [52, 77, 88, 94, 101, 119, 126, 132, 145, 175, 183, 193, 195, 203, 205], "ζ = 3/8*": [51, 96, 100, 109, 121, 123, 127, 130, 141, 175, 179, 183, 195, 195, 208], "ζ = 1/2": [47, 100, 107, 120, 121, 121, 124, 137, 139, 177, 181, 183, 185, 196, 208]}, "(0, 0, ζ)": {"ζ = 0": [0, 0, 0, 57, 57, 136, 138, 140, 140, 188, 197, 197, 197, 205, 205], "ζ = 1/4*": [22, 22, 36, 59, 59, 135, 137, 137, 138, 184, 196, 196, 198, 205, 205], "ζ = 1/2": [40, 40, 64, 64, 71, 131, 131, 133, 139, 176, 195, 195, 201, 207, 207], "ζ = 3/4*": [51, 51, 75, 75, 101, 123, 123, 131, 140, 165, 196, 196, 205, 208, 208], "ζ = 1": [54, 54, 81, 81, 118, 118, 120, 124, 140, 159, 196, 196, 206, 208, 208]}}, "density_of_states": {"bin_width_cm-1": 20, "percent_of_modes": [0, 0, 5, 10, 7, 12, 22, 4, 6, 22, 11]}, "mean_frequency_cm-1": 140, "mean_frequency_by_element_cm-1": {"Sr": 127, "Cu": 130, "Ge": 156}, "debye_temperature_of_the_mean_frequency_K": 268, "widest_gap_cm-1": 7, "branch_groups": [{"branches": 9, "range_cm-1": [0, 152], "kinetic_energy_percent": {"Cu": 47, "Sr": 30, "Ge": 23}}, {"branches": 6, "range_cm-1": [159, 210], "kinetic_energy_percent": {"Ge": 65, "Cu": 30}}], "zero_point_energy_meV_per_atom": 26.0, "vibrational_free_energy_meV_per_atom": {"50 K": 25, "100 K": 21, "200 K": -1, "298 K": -34, "600 K": -180, "1000 K": -433}, "vibrational_entropy_J_per_K_mol_atoms": {"50 K": 4.2, "100 K": 13.5, "200 K": 27.8, "298 K": 37.1, "600 K": 54.2, "1000 K": 66.8}, "isochoric_heat_capacity_J_per_K_mol_atoms": {"50 K": 8.7, "100 K": 17.8, "200 K": 22.8, "298 K": 23.9, "600 K": 24.7, "1000 K": 24.8}, "isochoric_specific_heat_at_298_K_J_per_g_K": 0.332, "mean_on_site_force_constant_N_per_m": {"Sr": 88, "Cu": 72, "Ge": 116}, "rms_displacement_along_one_axis_at_298_K_Å": {"Sr": 0.083, "Cu": 0.108, "Ge": 0.09}, "rms_displacement_along_one_axis_at_0_K_Å": {"Sr": 0.04, "Cu": 0.049, "Ge": 0.042}, "rms_displacement_by_axis_at_298_K_Å": {"Sr": {"c": 0.09, "perpendicular to c": 0.08}, "Cu": {"c": 0.091, "perpendicular to c": 0.115}, "Ge": {"c": 0.093, "perpendicular to c": 0.089}}}, "structure": {"cell": {"a": 4.25, "c": 10.199}, "sites": [["Sr", "2a", 0, 0, 0], ["Cu", "4d", 0, 0.5, 0.25], ["Ge", "4e", 0, 0, 0.3728]], "relaxed_in": "r²SCAN", "starting_structure": "a calculated one from the Materials Project"}, "ground_state": {"method": "r²SCAN", "program": "dft", "energy_above_hull_meV_per_atom": 0, "magnetic_order": "none"}, "notes_on_the_results": {"notes": ["The zone's boundary is listed only where a wave doubles the cell. The softest mode there has 52% of its kinetic energy on Cu and 42% on Ge. Cu moves furthest."]}, "run_times": {"this_property": ["r²SCAN single point (5 atoms, 1,024 k-points): 9 s on 4 vCPUs (AMD EPYC).", "r²SCAN single point, 35 runs: from 15 s (5 atoms, 1,024 k-points) to 82 s (20 atoms, 256 k-points) on 16 vCPUs (AMD EPYC), summing to 29 min.", "phonopy, phonon spectrum and thermal properties from given force constants (5 atoms): 2 s on 4 vCPUs (AMD EPYC).", "phonopy, phonon density of states from given force constants (5 atoms): 2 s on 4 vCPUs (AMD EPYC).", "phonopy, phonon dispersion from given force constants (5 atoms): 1 s on 4 vCPUs (AMD EPYC).", "Together these used 7.8 vCPU-hours."]}}